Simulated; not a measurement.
{"formula": "La9Sn3C2", "space_group": "P-3m1", "property": "relaxed structure and formation energy", "method": {"name": "r²SCAN", "program": "dft", "known_error": "On alloys and other crystals with few anions or none in our tests, it missed measured formation enthalpies by 0.05 eV per atom and volumes by 1.5% on average. Its competing phases and elements may have used any of our builds. Put on one zero, their energies agreed within 0.13 meV per atom in nine of ten, but about one magnetic run in fifty ended in another state."}, "notes": ["A learned potential took the relaxation's first steps, and DFT finished it. No distortion of lower symmetry was looked for, except any that an order of spins or orbitals brings, so the crystal may be unstable against one.", "The values with spin–orbit coupling rest on a further run, with no atom moved and the spins started along c. All the others leave it out.", "The hull is built from a list of measured and predicted phases of these elements, in the same method. Most of those were relaxed by a learned potential and then loosely by DFT, which in a few left the potential's cell as it was.", "The states at the Fermi level are averaged over about 0.1 eV.", "A label such as La1 counts that element's sites, in the structure's order.", "Our list of phases has no other structure of this formula, so none was compared.", "r²SCAN puts grey tin, the reference for Sn, about 0.1 eV per atom too far below white tin, the metal (against the real difference in Mehl et al., arXiv:2010.07168). So a metal's formation energy can be about 0.1 eV too high for each Sn atom, as our fit to measured intermetallics also finds, with a wide scatter. That changes its energy above the hull only where elemental Sn is a competing phase.", "r²SCAN can give a metal moments that are too large, or that the real one lacks, and can choose the wrong order."], "caution": "Some of these results are doubtful; see the notes after them.", "structure": {"cell": {"a": 7.296, "c": 8.92}, "sites": [["La", "3e", 0.5, 0, 0], ["La", "6i", 0.1696, 0.8304, 0.3316], ["Sn", "1a", 0, 0, 0], ["Sn", "2d", "1/3", "2/3", 0.6663], ["C", "2d", "1/3", "2/3", 0.1803]], "relaxed_in": "r²SCAN", "before_relaxation": {"source": "a calculated one from the Alexandria database", "space_group": "P-3m1", "cell": {"a": 7.286, "c": 8.918}, "sites": [["La", "3e", 0.5, 0, 0], ["La", "6i", 0.1696, 0.8304, 0.3314], ["Sn", "1a", 0, 0, 0], ["Sn", "2d", "1/3", "2/3", 0.6666], ["C", "2d", "1/3", "2/3", 0.1801]]}}, "values": {"formation_energy_eV_per_atom": -0.604, "energy_above_hull_meV_per_atom": 0, "cohesive_energy_eV_per_atom": 4.92, "band_gap_eV": 0.0, "states_at_fermi_level_per_eV_per_atom": 0.76, "unenhanced_sommerfeld_coefficient_mJ_per_K2_per_mol_of_atoms": 1.8, "density_g_per_cm3": 6.58, "volume_Å3_per_atom": 29.37, "magnetic_order": "ferromagnetic", "kind_of_order_is_decided_in_this_method": false, "net_moment_μB_per_formula_unit": 1.73, "formation_energy_with_spin_orbit_eV_per_atom": -0.605, "band_gap_with_spin_orbit_eV": 0.0, "states_at_fermi_level_with_spin_orbit_per_eV_per_atom": 0.77, "dimensions_of_bonding": 3, "is_polar": false, "nearest_neighbours_Å": {"La–C": 2.47, "La–Sn": 3.63}, "neighbours": {"La1": "2 C at 2.65 Å (180° apart), 8 La (4 at 3.62 and 4 at 3.65 Å) and 4 Sn at 3.65 Å", "La2": "1 C at 2.47 Å, 8 La at 3.58 to 3.71 Å and 4 Sn (1 at 3.63 and 3 at 3.65 Å)", "Sn1": "12 La at 3.65 Å [cuboctahedron]", "Sn2": "12 La (3 at 3.63 and 9 at 3.65 Å) [cuboctahedron]", "C": "6 La (3 at 2.47 and 3 at 2.65 Å) [CLa₆ octahedron]"}, "lowest_mixture_of_other_formulas": [{"formula": "La3SnC", "space_group": "Pm-3m", "share_of_atoms": 0.714, "formation_energy_eV_per_atom": -0.616, "structure_is_from": "the Materials Project"}, {"formula": "La3Sn", "space_group": "Pm-3m", "share_of_atoms": 0.286, "formation_energy_eV_per_atom": -0.556, "structure_is_from": "the Materials Project"}], "energy_above_that_mixture_meV_per_atom": -5}, "notes_on_the_results": {"notes": ["The formation energy is relative to double hcp La, grey Sn and graphite.", "The relaxed crystal is itself among the listed phases, one from Alexandria.", "The magnetic order is undecided, since a rougher run with opposed spins, which are slight within the atomic spheres, ended near or below parallel spins and wasn't followed up."]}, "run_times": {"relaxation_and_ground_state": ["The learned potential PET-MAD, first guess at the structure, which DFT may not use (14 atoms): 15 s on 4 vCPUs (AMD EPYC).", "r²SCAN single point, 2 runs (14 atoms): 16 s (144 k-points, light settings) and 29 s (36 k-points, spin-polarised) on 4 vCPUs (AMD EPYC).", "r²SCAN single point, 9 runs: from 11 s (14 atoms, 288 k-points) to 72 s (14 atoms, 144 k-points, spin-polarised, light settings) on 16 vCPUs (AMD EPYC), summing to 4.4 min.", "r²SCAN relaxation, 2 runs (14 atoms, 5×5×5 k-mesh): 17 s (6 steps) and 30 s (spin-polarised, 5 steps) on 16 vCPUs (AMD EPYC).", "r²SCAN single point with band energies (14 atoms, 288 k-points, bands at 74 k-points, spin-polarised): 56 s on 16 vCPUs (AMD EPYC).", "r²SCAN single point with density of states (14 atoms, 4×4×4 k-mesh, 8×8×8 k-mesh for the density of states, spin-polarised): 30 s on 16 vCPUs (AMD EPYC).", "r²SCAN+SOC single point with density of states (14 atoms, 4×4×4 k-mesh, 8×8×8 k-mesh for the density of states): 1.9 min on 16 vCPUs (AMD EPYC).", "Together these used 2.3 vCPU-hours."]}}